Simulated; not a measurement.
{"formula": "Ga2Si2O7", "space_group": "P2_1/c", "property": "point defect", "of": {"defect": "Al on Si's site"}, "method": {"name": "r²SCAN supercell at one k-point, searched from several starting structures in PBEsol, relaxed in VASP, given its energies by single points in our DFT code, corrected for its size, and set against HSE06's band edges", "program": "VASP 6.6.1 for the supercells' structures, with our DFT code for their energies, our DFT code for the band edges and the permittivity, and pydefect 0.10.1 for the correction", "known_error": "Twenty-four acceptors' levels were 0.26 eV from measured ones on average, and mostly too deep; formation energies were 0.5 eV off for Schottky and Frenkel pairs, nearly all in halides, and a like calculation of neutral oxygen vacancies was 0.8 eV off. All those tests but the oxygen vacancies' had VASP's energies for the supercells, and not our DFT code's. The cells weren't relaxed again in our DFT code, which would usually change the energies only slightly. A capture's relaxation and emission peak are more sensitive to that."}, "notes": ["Charges from +3 to −1 were calculated, in a supercell of 88 atoms whose images lie 9.9 Å apart. There, at one mean-value k-point, away from Γ, VASP relaxed 16 defect structures with PBEsol, and then, with r²SCAN, the best at each charge that the defect held. A relaxation stops, often at its first step in the second functional, once it is predicted to gain under 4 meV more in the first or 8 meV in the second, and that gain is counted. One that runs out of steps may have up to 50 meV left. The size correction (after Kumagai and Oba) uses a static permittivity of 6.6 to 10.4 by axis.", "The remaining notes are on the crystal's structure and ground state.", "The gap in r²SCAN is typically 20 to 30% too narrow, by our tests."], "caution": "Some of these results are doubtful; see the notes after them.", "values": {"host_band_gap_eV": 5.83, "stable_charges": null, "transition_levels": [{"charges": "+1/0", "above_valence_band_eV": null, "below_conduction_band_eV": null}, {"charges": "0/-1", "above_valence_band_eV": 1.61, "below_conduction_band_eV": 4.22}], "formation_energy_with_fermi_level_at_valence_band_top_eV": {"+1": null, "0": 2.29, "-1": 3.9}, "formation_energy_with_fermi_level_in_mid_gap_eV": 0.98, "growth_for_these_energies": {"favours_the_defect": "most", "chemical_potentials_from_elements_at_0_K_eV": {"Al": -6.64, "Si": -6.86}, "in_equilibrium_with": ["the phases into which the crystal would decompose, in its place", "O₂ gas at 1000 K and 1 bar", "solid SiO₂ from the Materials Project", "solid Al₂SiO₅ from the Materials Project"]}, "unpaired_electrons": {"+1": 0, "0": 1, "-1": 0}, "capture_of_a_carrier": {"charge_before": 0, "captures": "electron", "zero_phonon_line_eV": 4.22, "relaxation_energy_eV": 1.41, "mean_phonon_energy_meV": 64, "huang_rhys_factor": 21.9, "classical_barrier_to_nonradiative_capture_eV": 1.41, "emission_peak_if_radiative_eV": 2.81, "emission_width_at_300_K_eV": 0.77}}, "structure": {"cell": {"a": 4.74, "b": 9.414, "c": 5.525, "beta": 102.31}, "sites": [["Ga", "4e", 0.3486, 0.1823, 0.6462], ["Si", "4e", 0.152, 0.6014, 0.3321], ["O", "2a", 0, 0, 0], ["O", "4e", 0.1029, 0.2091, 0.3102], ["O", "4e", 0.2991, 0.5085, 0.1506], ["O", "4e", 0.4044, 0.7018, 0.502]], "relaxed_in": "r²SCAN", "starting_structure": "a calculated one from the Alexandria database"}, "ground_state": {"method": "r²SCAN", "program": "our DFT code", "energy_above_hull_meV_per_atom": 32, "magnetic_order": "none"}, "notes_on_the_results": {"notes": ["Aligned by the mean electrostatic potential, HSE06's valence-band top lies 0.87 eV below r²SCAN's, and its conduction-band bottom 0.35 eV above r²SCAN's, whose gap is 4.61 eV with the supercell's settings. Unless it is said below, a deep level stays put while those edges move, so its depth changes by that edge's shift.", "The formation energies and levels are from single points in our DFT code with r²SCAN, at the same k-point, on the structures that VASP relaxed: the perfect cell's and the defect's at charges of +3, +2, +1, 0 and −1. The elements' energies are our DFT code's too, as the chemical potentials are. The structures, the spins, the orbitals that decide which states count and the relaxation that follows a capture are VASP's. So are r²SCAN's own gap and band edges above.", "At a charge of −1, it has 4 O at 1.70 to 1.76 Å, where Si had 4 O at 1.60 to 1.65 Å. At a charge of 0, with one unpaired electron and 63% of the atoms' spin on one O, it has 4 O at 1.68 to 1.79 Å, where Si had 4 O at 1.60 to 1.65 Å. At a charge of +2, with one unpaired electron and 62% of the atoms' spin on seven O, it has 4 O at 1.68 to 1.94 Å, where Si had 4 O at 1.60 to 1.65 Å (of which 1 O is now 2.06 Å away), and lies 0.7 Å off the site, and one O atom has moved 1.0 Å off its site, and two O have formed a bond of 1.48 Å.", "These energies put the crystal 32 meV per atom above its competing phases of other formulas, so it is taken as level with them, which narrows the chemical potentials' range or fixes them.", "At a charge of 0 the defect can capture an electron from the conduction-band bottom, which frees 4.22 eV. The atoms then move, by 3.2 amu^½ Å in mass-weighted distance, and give 1.41 eV to phonons, so the emission peaks at 2.81 eV. Of that relaxation, 0.40 eV is the correction for the cell's size, mostly for the ions' polarisation beyond it. The motion and its forces are only those within the cell. By the forces that set off that motion, the phonons' mean energy is 64 meV, and so the Huang–Rhys factor is 22. That makes the band 0.71 eV wide at half its height in the cold, and 0.77 eV at 300 K. The two states' parabolas cross 1.4 eV up, which is the classical barrier to capture without light. Any error in HSE06's gap passes into these energies. Stiff modes rule the phonons' mean energy, so the Huang–Rhys factor is a lower bound. In our tests in GaN, this method's emission peaks were 0.15 to 0.9 eV too low.", "The energy at a charge of +2 turns on whether one of its orbitals shifts with a band edge from r²SCAN to HSE06, so neither that nor its levels are settled. The closed shell at a charge of +1 came out unstable beside a stable open one, from whose structure it wasn't started. So a lower form or spin of it may have been missed, and its energy and levels aren't settled. Whether a charge more positive than +1 is stable isn't known, since that turns on an energy that this method can't give.", "These numbers aren't settled, and are only for information. The charges that came out stable are +2, 0 and −1. With the Fermi level at the valence-band top, the formation energy came out at 3.51 eV at a charge of +3, 1.72 eV at +2 and 2.25 eV at +1. Counted from the valence-band top, the runs put the level (+2/0) at 0.28 eV.", "O₂ is taken as no richer than at 1000 K and 1 bar, and all else is at 0 K. With the Fermi level less than 1.94 eV below the conduction-band bottom its energy is below zero, so it would form until it had pushed the Fermi level back.", "Its structure at a charge of +1 isn't described here, and may differ by bonds that are broken or made. Only the nearest neighbours are listed, so longer bonds may be left out. HSE06 often makes so wide a gap too narrow, by a few tenths of an eV or, in the widest, by over 2 eV, so levels may lie further from one edge or both than is given, and one just inside the true gap may be missed. The edges' error also passes into the formation energies of charged states, and of those with a shallow or localised carrier.", "The remaining notes are on the crystal's structure and ground state.", "Learned potentials relaxed some other structures of this formula and put them higher, and DFT didn't calculate them, so one may still be lower."]}, "run_times": {"this_property": ["Our DFT code, r²SCAN single point (22 atoms, 40 k-points): 8 s on 4 vCPUs (Intel Xeon 6975P-C).", "Our DFT code, HSE06 single point with band energies (22 atoms, 24 k-points, bands at 3 k-points): 76 s on 16 vCPUs (AMD EPYC).", "Our DFT code, r²SCAN single point with band energies (22 atoms, 90 k-points, bands at 4 k-points): 5 s on 16 vCPUs (AMD EPYC).", "Our DFT code, r²SCAN DFPT Γ-point phonons, permittivity and Born charges with their ground state (22 atoms, 40 k-points, further k-points of its own for the field's response): 28 s on 16 vCPUs (AMD EPYC).", "pydefect, finite-size charge corrections, 19 runs: 2 to 3 s each on 4 vCPUs (AMD EPYC), summing to 48 s.", "Our DFT code, r²SCAN single point, 6 runs (88 atoms, 1 k-point): from 50 s to 88 s (spin-polarised, charged cell) on 4 vCPUs (Intel Xeon), summing to 6.3 min.", "Its runs, timed or not, include those on the perfect crystal, and any on an element, but not those behind its hull of competing phases."]}}